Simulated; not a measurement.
{"formula": "Sr3Pd2Au2Ge4", "space_group": "Immm", "property": "plasma frequency and Fermi velocity", "method": {"name": "r²SCAN", "program": "The DFT code and BoltzTraP2 26.3.1", "known_error": "In our tests on 28 metals, its plasma frequencies missed the measured ones by 13% in the median and were mostly too high, most of all in the magnets Fe and FeSn, at 1.7 and 2.6 times the measured."}, "notes": ["BoltzTraP2 interpolated the bands from 1013 irreducible k-points. The sums over the Fermi surface are at 300 K, without spin–orbit coupling. The plasma frequency is Drude's, unscreened. All electrons are taken to have one mean free path λ, which isn't calculated. Correlations that make electrons heavier are left out."], "values": {"plasma_frequency_eV": 3.76, "rms_fermi_velocity_1e5_m_per_s": 4.8, "resistivity_times_mean_free_path_1e-16_ohm_m2": 18.2, "lowest_plasma_frequency_eV": 2.42, "highest_plasma_frequency_eV": 4.32, "resistivity_times_mean_free_path_along_best_axis_1e-16_ohm_m2": 13.9, "resistivity_times_mean_free_path_along_worst_axis_1e-16_ohm_m2": 39.4}, "structure": {"cell": {"a": 4.474, "b": 4.487, "c": 24.914}, "sites": [["Sr", "2a", 0, 0, 0], ["Sr", "4j", 0.5, 0, 0.1487], ["Pd", "4i", 0, 0, 0.2488], ["Au", "4j", 0.5, 0, 0.4005], ["Ge", "4i", 0, 0, 0.4504], ["Ge", "4j", 0.5, 0, 0.2967]], "relaxed_in": "r²SCAN", "starting_structure": "a calculated one from the Open Quantum Materials Database"}, "ground_state": {"method": "r²SCAN", "program": "dft", "energy_above_hull_meV_per_atom": 0, "magnetic_order": "none"}, "notes_on_the_results": {"notes": ["The plasma frequency is 4.32 eV along b, 4.25 along a and 2.42 along c, with a root mean square of 3.76. On their own k-mesh, these sums have 0.54 states per eV and atom at the Fermi level.", "The resistivity times λ is 13.9 × 10⁻¹⁶ Ω m² along b, 14.7 along a and 39.4 along c, with a harmonic mean of 18.2."]}, "run_times": {"this_property": ["r²SCAN single point with band energies, 7 runs (11 atoms, 200 k-points): from 11 s (bands at 67 k-points) to 35 s (bands at 1,013 k-points) on 16 vCPUs (AMD EPYC), summing to 2.7 min.", "BoltzTraP2, band interpolation and Boltzmann transport, 4 runs (11 atoms, 7 bands): from 4 s (67 irreducible k-points) to 9 s (1,013 irreducible k-points) on 4 vCPUs (AMD EPYC), summing to 23 s.", "Together these used 45 vCPU-minutes."]}}